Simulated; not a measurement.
{"formula": "CuGa2", "space_group": "P4/mmm", "property": "electric field gradients and quadrupole couplings", "method": {"name": "r²SCAN", "program": "dft", "known_error": "In our tests on 74 crystals, 83 quadrupole couplings of various elements lay typically 10% from the measured ones, and within 25% four times in five, though small ones can be far off."}, "notes": ["The gradients are for atoms at rest. Vzz is the tensor's principal value of largest size. A coupling is the size of eQVzz/h, for the isotope's tabulated quadrupole moment Q (Stone, IAEA, INDC(NDS)-0833, 2021).", "The remaining notes are on the crystal's structure and ground state.", "A real form can lie above another if it is made at high pressure or temperature. DFT can also misrank two forms, as r²SCAN puts rutile above anatase, and hcp Co above bcc."], "caution": "Some of these results are doubtful; see the notes after them.", "structure": {"cell": {"a": 2.815, "c": 5.749}, "sites": [["Cu", "1a", 0, 0, 0], ["Ga", "2h", 0.5, 0.5, 0.2833]], "relaxed_in": "r²SCAN", "starting_structure": "a measured one from the Crystallography Open Database"}, "values": {"sites": {"Cu": {"Vzz_1e21_V_per_m2": 0.03}, "Ga": {"Vzz_1e21_V_per_m2": -5.04, "asymmetry": 0.0, "isotope": "69Ga", "quadrupole_coupling_size_MHz": 20.8, "highest_NQR_line_MHz": 10.4}}}, "ground_state": {"method": "r²SCAN", "program": "dft", "energy_above_hull_meV_per_atom": 20, "magnetic_order": "none"}, "notes_on_the_results": {"notes": ["By Löwdin's projections, Cu's d orbitals hold 9.69 electrons, and dxy + dx²−y² − (dxz + dyz)/2 − dz² is +0.03, with z along the axis of Vzz. These counts move charge from anions to cations, so they compare only between sites with like neighbours, and to about 0.03 electron. A positive imbalance makes Vzz more positive, but uneven p orbitals, which aren't counted, often outweigh it.", "At Ga, a coarser mesh of k-points may change the gradient by up to a quarter, or by 0.04 × 10²¹ V/m² where it is small.", "At Cu the asymmetry comes out as 0.00, with Vzz along c, and 63Cu's coupling and highest NQR line as 0.185 and 0.092 MHz. Only Vzz is given as a value, and it shows only that the gradient is near zero, since in a metal so small a one may be mostly the k-mesh's noise.", "The remaining notes are on the crystal's structure and ground state.", "The crystal lies 20 meV per atom above another structure of this formula, one built by analogy with a form of CuAl₂, in space group Fm-3m."]}, "run_times": {"this_property": ["r²SCAN single point with electric field gradients (3 atoms, 21,866 k-points): 13 s on 16 vCPUs (AMD EPYC).", "r²SCAN single point with electric field gradients (3 atoms, 8,712 k-points): 19 s on 4 vCPUs (AMD EPYC).", "r²SCAN single point (3 atoms, 4,624 k-points): 13 s on 4 vCPUs (AMD EPYC).", "Together these used 5.6 vCPU-minutes."]}}